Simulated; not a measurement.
{"formula": "CaCO3", "space_group": "R-3c", "property": "the elastic constants, and the bulk, shear and Young's moduli", "method": {"name": "small strains, starting from the crystal as relaxed in PBE+D3", "program": "our DFT code", "run_in": "PBE+D3", "as_run": ["Our DFT code strained the relaxed crystal, in PBE+D3."], "by_quantity": ["bulk modulus: PBE+D3, Hill's mean"], "in_general": "The cell is strained slightly along each independent direction, its atoms are relaxed, and the elastic constants are read from the stresses, in the ground state's own method and magnetic order. The moduli are Hill's means for a dense polycrystal at 0 K. They say how a perfect crystal gives at first, and nothing of when it yields or breaks. Our DFT code, VASP or ABINIT gives the forces and stresses, and our own scripts fit the constants to them. Outside our DFT code they also relax the atoms, and they correct VASP's stress for its cutoff."}, "notes": ["Our DFT code strained the relaxed crystal, in PBE+D3."], "values": {"bulk_modulus_in_GPa": 79, "shear_modulus_in_GPa": 33, "Young's_modulus_in_GPa": 86}, "structure": {"cell": {"a": 5.023, "c": 16.965}, "sites": [["Ca", "6b", 0, 0, 0], ["C", "6a", 0, 0, 0.25], ["O", "18e", 0.2576, 0, 0.25]], "relaxed_in": "PBE+D3", "starting_structure": "a measured one from the Crystallography Open Database"}, "notes_on_the_results": {"notes": ["Elastic constants in GPa (atoms relaxed under strains of about 1%, x along a and y in the plane of a and b): C₁₁ = 153, C₁₂ = 61.9, C₁₃ = 57.1, C₃₃ = 84.8, C₄₄ = 34.1, C₁₄ = 19.6.", "A polycrystal, by Hill's mean: bulk modulus 78.8 GPa, shear modulus 32.6 GPa, Young's modulus 86.0 GPa, Poisson's ratio 0.32."]}, "run_times": {"this_calculation": ["Our DFT code, PBE+D3 relaxation in a fixed cell for the elastic constants, 5 runs (10 atoms, 196 k-points): from 3 s (1 step) to 14 s (5 steps) on 4 vCPUs (AMD EPYC), summing to 55 s."]}}